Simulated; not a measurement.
{"formula": "Y4PtTe2S", "space_group": "P2/m", "property": "Bader charges", "method": {"name": "r²SCAN+rVV10, with Bader's analysis of the density", "program": "our DFT code", "known_error": "In our tests on over 100 crystals, our DFT code's and VASP's mean charges of an element differed by 0.01 e in the median, and by about 0.3 e at most, in perchlorates, where our DFT code's match a calculation with all the electrons."}, "notes": ["A Bader charge is not an oxidation state: in a salt it's usually smaller, and in an alloy it also counts how the atoms share the space.", "Our own script averages the atoms' charges, and gives any maximum of the density on a bond between two like atoms of a non-metal or metalloid to those atoms.", "Electrons between the atoms, as in an electride, count as an atom's unless the density has a maximum there.", "The values leave out spin–orbit coupling."], "values": {"mean_charges_e": {"Y": 1.74, "Pt": -2.49, "Te": -1.42, "S": -1.64}, "mean_basin_volumes_Å3": {"Y": 16.1, "Pt": 36.0, "Te": 39.8, "S": 29.1}}, "structure": {"cell": {"a": 7.281, "b": 4.082, "c": 7.428, "beta": 108.88}, "sites": [["Y", "2m", 0.2611, 0, 0.7838], ["Y", "2n", 0.2269, 0.5, 0.2095], ["Pt", "1a", 0, 0, 0], ["Te", "1f", 0, 0.5, 0.5], ["Te", "1g", 0.5, 0, 0.5], ["S", "1e", 0.5, 0.5, 0]], "relaxed_in": "r²SCAN+rVV10", "starting_structure": "a calculated one from the Alexandria database"}, "ground_state": {"method": "r²SCAN+rVV10", "program": "our DFT code", "energy_above_hull_meV_per_atom": 40, "magnetic_order": "none"}, "run_times": {"this_property": ["Our DFT code, r²SCAN+rVV10 single point with Bader charges (8 atoms, 420 k-points): 15 s on 16 vCPUs (AMD EPYC)."]}}